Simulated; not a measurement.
{"formula": "YRu2Si2", "space_group": "I4/mmm", "property": "phonon-limited electrical resistivity", "method": {"name": "Harmonic phonons and their coupling to the electrons by linear response in r²SCAN, without spin–orbit coupling, and then the Boltzmann equation, whose result our own script scales to the converged plasma energy", "program": "dft", "known_error": "In our tests it gave 0.35 to 1.6 times the measured resistivities of 37 compounds, and typically 0.85 times."}, "notes": ["The mesh of phonons stands for a supercell 12 Å wide. The electrons' smearing of 0.4 eV, with which the phonons were calculated, can hide a weak charge-density wave. For the sums over the Fermi surface, the phonons and their coupling were interpolated onto a much denser mesh.", "The resistivity that is given without an axis is the inverse of the conductivity's mean over directions, the mean free path is a mean too, and the plasma energy a root mean square.", "In our tests on 20 superconductors, λ in r²SCAN was typically 1.5 times the value inferred from experiment."], "structure": {"cell": {"a": 4.166, "c": 9.533}, "sites": [["Y", "2a", 0, 0, 0], ["Ru", "4d", 0, 0.5, 0.25], ["Si", "4e", 0, 0, 0.367]], "relaxed_in": "r²SCAN", "starting_structure": "a calculated one from the Materials Project"}, "values": {"resistivity_300K_microohm_cm": 15, "resistivity_by_axis_300K_microohm_cm": {"a": 19, "c": 11}, "resistivity_rise_300K_percent_per_K": 0.38, "resistivity_77K_microohm_cm": 2.1, "resistivity_of_8nm_wire_along_best_of_three_axes_300K_microohm_cm": 22, "current_weighted_mean_free_path_300K_nm": 9.1, "drude_lifetime_300K_fs": 15, "electronic_thermal_conductivity_by_wiedemann_franz_300K_W_per_m_K": 48, "plasma_energy_eV": 4.7, "plasma_energy_by_axis_eV": {"a": 4.2, "c": 5.5}, "root_mean_square_fermi_speed_1e6_m_per_s": 0.58, "states_of_both_spins_at_fermi_level_per_eV_per_atom": 0.41, "electron_phonon_coupling_lambda": 0.29, "transport_electron_phonon_coupling": 0.3, "phonon_energy_below_which_half_of_the_transport_coupling_lies_meV": 17, "phonon_energy_below_which_half_of_the_resistivity_at_77K_lies_meV": 16}, "ground_state": {"method": "r²SCAN", "program": "dft", "energy_above_hull_meV_per_atom": 0, "magnetic_order": "none"}, "notes_on_the_results": {"notes": ["In μΩ cm, the resistivity is 1207 times the transport coupling, λ_tr, over the square of the plasma energy in eV, times 0.92 for how fully 300 K excites the phonons, and times 1.00 for the rest: the current favours the states that scatter least, and the bands change within kT of the Fermi level. The rise with temperature and the value at 77 K are by Ziman's formula, which at 77 K lay 10 to 80% above the full Boltzmann equation in our tests.", "The wire is a square one along c, the best of three directions at right angles, whose walls scatter every electron diffusely. Wires in other directions may differ: in our two tests on cubic metals, they gave up to 7% more in NiAl, and about twice as much in ReO₃.", "The mean free path isn't scaled to the converged plasma energy, and its convergence with the mesh for the Fermi surface wasn't checked. With an eighth of the points on the mesh for the Fermi surface, the resistivity comes out 3% higher, and changes by up to 4% along single directions, and the wire's differs by under 1%. The full mesh's density of states is within 3% of the converged one. The phonons' own mesh wasn't refined. At q = (0.5, 0, 0.5) in the reciprocal axes of the cell that is given, where a distortion would double the primitive cell, the phonons are merely interpolated, so an instability there could be missed."]}, "run_times": {"this_property": ["r²SCAN single point, 2 runs (5 atoms): 6 s (128 k-points) and 10 s (1,152 k-points) on 4 vCPUs (AMD EPYC).", "r²SCAN relaxation (5 atoms, 512 k-points, 3 steps): 9 s on 4 vCPUs (AMD EPYC).", "r²SCAN DFPT electron–phonon coupling with its ground state, Boltzmann resistivity and Eliashberg equations (5 atoms, 432 k-points, 16-point q-mesh, 16,000-point fine k- and q-mesh): 37 min on 16 vCPUs (AMD EPYC).", "Together these used 10 vCPU-hours."]}}